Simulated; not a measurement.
{"formula": "La2Cu3Al", "space_group": "P6_3/mmc", "property": "relaxed structure and formation energy", "method": {"name": "r²SCAN", "program": "dft", "known_error": "On alloys and other crystals with few anions or none in our tests, it missed measured formation enthalpies by 0.05 eV per atom and volumes by 1.5% on average. Its competing phases and elements may have used any of our builds. Put on one zero, their energies agreed within 0.13 meV per atom in nine of ten, but about one magnetic run in fifty ended in another state."}, "notes": ["A learned potential took the relaxation's first steps, and DFT finished it. No distortion of lower symmetry was looked for, except any that an order of spins or orbitals brings, so the crystal may be unstable against one.", "The hull is built from a list of measured and predicted phases of these elements, in the same method. Most of those were relaxed by a learned potential and then loosely by DFT, which in a few left the potential's cell as it was.", "In our tests the cohesive energies of 22 transition metals missed by 0.4 eV per atom on average, and a compound carries its elements' errors in proportion.", "The states at the Fermi level are averaged over about 0.1 eV.", "The formation energy is relative to double hcp La, fcc Cu and fcc Al.", "Our list of phases has no other structure of this formula, so none was compared."], "values": {"formation_energy_eV_per_atom": -0.275, "energy_above_hull_meV_per_atom": 16, "cohesive_energy_eV_per_atom": 4.13, "band_gap_eV": 0.0, "states_at_fermi_level_per_eV_per_atom": 0.41, "unenhanced_sommerfeld_coefficient_mJ_per_K2_per_mol_of_atoms": 0.96, "density_g_per_cm3": 7.07, "volume_Å3_per_atom": 19.39, "magnetic_order": "none", "dimensions_of_bonding": 3, "is_polar": false, "nearest_neighbours_Å": {"Cu–Al": 2.6, "La–Cu": 3.05}, "neighbours": {"La": "9 Cu (3 at 3.05 and 6 at 3.31 Å), 3 Al at 3.28 Å and 4 La (3 at 3.35 and 1 at 3.44 Å)", "Cu": "2 Al at 2.60 Å, 4 Cu (2 at 2.63 and 2 at 3.01 Å) and 6 La (2 at 3.05 and 4 at 3.31 Å) [icosahedron]", "Al": "6 Cu at 2.60 Å and 6 La at 3.28 Å [icosahedron]"}, "lowest_mixture_of_other_formulas": [{"formula": "LaCu2", "space_group": "P6/mmm", "share_of_atoms": 0.5, "formation_energy_eV_per_atom": -0.195, "structure_is_from": "the Materials Project"}, {"formula": "LaCuAl", "space_group": "Pnma", "share_of_atoms": 0.5, "formation_energy_eV_per_atom": -0.386, "structure_is_by_analogy": true}], "energy_above_that_mixture_meV_per_atom": 16}, "structure": {"cell": {"a": 5.641, "c": 8.446}, "sites": [["La", "4f", "1/3", "2/3", 0.0461], ["Cu", "6h", 0.8446, 0.6892, 0.25], ["Al", "2a", 0, 0, 0]], "relaxed_in": "r²SCAN", "before_relaxation": {"source": "a calculated one from the Alexandria database", "space_group": "P6_3/mmc", "cell": {"a": 5.646, "c": 8.53}, "sites": [["La", "4f", "1/3", "2/3", 0.0466], ["Cu", "6h", 0.8417, 0.6834, 0.25], ["Al", "2a", 0, 0, 0]]}}, "notes_on_the_results": {"notes": ["The relaxed crystal is itself among the listed phases, one from Alexandria.", "No lower state came from starting with parallel or opposed spins."]}, "run_times": {"relaxation_and_ground_state": ["The learned potential PET-MAD, first guess at the structure, which DFT may not use (12 atoms): 12 s on 4 vCPUs (AMD EPYC).", "r²SCAN single point, 9 runs (12 atoms): from 13 s (48 k-points, spin-polarised) to 33 s (245 k-points, spin-polarised, light settings) on 4 vCPUs (AMD EPYC), summing to 3.2 min.", "r²SCAN single point, 3 runs (spin-polarised, light settings): from 8 s (12 atoms, 245 k-points) to 36 s (24 atoms, 120 k-points) on 16 vCPUs (AMD EPYC), summing to 67 s.", "r²SCAN relaxation, 2 runs (12 atoms): 14 s (245 k-points, 5 steps) and 14 s (486 k-points, 4 steps) on 16 vCPUs (AMD EPYC).", "r²SCAN single point with band energies (12 atoms, 245 k-points, bands at 95 k-points): 10 s on 16 vCPUs (AMD EPYC).", "Together these used 42 vCPU-minutes."]}}